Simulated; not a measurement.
{"formula": "Ag8Au2Ga", "space_group": "C2/m", "property": "Bader charges", "method": {"name": "r²SCAN, with Bader's analysis of the density", "program": "our DFT code", "known_error": "In our tests on over 100 crystals, our DFT code's and VASP's mean charges of an element differed by 0.01 e in the median, and by about 0.3 e at most, in perchlorates, where our DFT code's match a calculation with all the electrons."}, "notes": ["Sites are numbered by element in the order of the structure's list, and are given only where an element's atoms differ by 0.05 e or more.", "A Bader charge is not an oxidation state: in a salt it's usually smaller, and in an alloy it also counts how the atoms share the space.", "Our own script averages the atoms' charges, and gives any maximum of the density on a bond between two like atoms of a non-metal or metalloid to those atoms.", "Electrons between the atoms, as in an electride, count as an atom's unless the density has a maximum there.", "The values leave out spin–orbit coupling."], "values": {"mean_charges_e": {"Ag": 0.04, "Au": -0.31, "Ga": 0.28}, "charges_of_unlike_sites_e": {"Ag1": 0.06, "Ag2": 0.07, "Ag3": 0.04, "Ag4": 0.0}, "mean_basin_volumes_Å3": {"Ag": 16.8, "Au": 19.5, "Ga": 15.6}}, "structure": {"cell": {"a": 14.818, "b": 4.095, "c": 6.453, "beta": 104.96}, "sites": [["Ag", "4i", 0.0896, 0, 0.4487], ["Ag", "4i", 0.1806, 0, 0.9095], ["Ag", "4i", 0.3642, 0, 0.8203], ["Ag", "4i", 0.455, 0, 0.2701], ["Au", "4i", 0.2744, 0, 0.3637], ["Ga", "2a", 0, 0, 0]], "relaxed_in": "r²SCAN", "starting_structure": "a calculated one from the Alexandria database"}, "ground_state": {"method": "r²SCAN", "program": "our DFT code", "energy_above_hull_meV_per_atom": 35, "magnetic_order": "none"}, "run_times": {"this_property": ["Our DFT code, r²SCAN single point with Bader charges (11 atoms, 450 k-points): 16 s on 16 vCPUs (AMD EPYC)."]}}